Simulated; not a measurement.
{"material": "A free film of tetragonal (P4₂/nmc) ZrO2 with (101) faces, 6 layers of cations thick, at its crystal's own lattice, bare, doped with 1 × (1 La for Zr and 1 interstitial H) in the cell", "series": ["A free film of a compound in the phase tetragonal (P4₂/nmc) with (101) faces, 6 layers of cations thick, at its crystal's own lattice, bare, doped with 1 × (1 La for the host's cation and 1 interstitial H) in the cell. What changes is the compound.", "A free film of ZrO2, 6 layers of cations thick, with 4 in each, at its crystal's own lattice, doped with 1 × (1 La for Zr and 1 interstitial H) in the cell. What changes is the phase and its face.", "A free film of tetragonal (P4₂/nmc) ZrO2 with (101) faces, 6 layers of cations thick, at its crystal's own lattice, bare, doped with 1 × (a dopant's neutral group) in the cell. What changes is the dopant.", "A free film of tetragonal (P4₂/nmc) ZrO2 with (101) faces, 6 layers of cations thick, at its crystal's own lattice, with both faces ended alike, doped with 1 × (1 La for Zr and 1 interstitial H) in the cell. What changes is the ending."], "method": "Plane-wave PAW DFT in VASP 6.6.1, with static nuclei and a 600 eV cutoff, on a neutral periodic film of Zr23LaO48H with 14 Å of vacuum and a dipole correction. It was cut from the crystal's r²SCAN+rVV10 structure (indexed on a cell of 3.595, 3.595 and 5.204 Å at 90.0°, 90.0° and 90.0°), with a face of 7.189 × 7.275 Å at 60.4°. Energies are on a 1×2 k-mesh that is shifted off Γ. Levels are on a 2×2 one with Γ, which can miss a band's edge, and so are HSE06's energies, as differences from r²SCAN+rVV10's. One-shot HSE06 is HSE06's energy and levels on r²SCAN+rVV10's orbitals, without self-consistency. There is no vibrational energy, substrate or electrode. The cell has 24 cation sites, 4 in each layer, so the dopants aren't dilute. At each depth the learned potential PET-MAD, with an electrostatic term of ours, searched their sites and surroundings, from the undoped film's r²SCAN+rVV10 structure. The dopants stay in the named layers of cations, or for an anion beside them, and anything that only balances their charge may lie about a layer further. The middle is only 2 layers under a face's, so it isn't the bulk. It is both central layers, which dopants may share, so the sign of the vacuum's step there can depend on which the search took. r²SCAN+rVV10 relaxed the lowest few, with every atom free and steps from PET-MAD, and the other functionals' values are single points on the lowest that keeps the phase, or failing that the lowest. For the solution energy the undoped film takes up 1 cation of hexagonal La2O3 and 0.5 H2O and gives off 1 cation of monoclinic ZrO2, with molecules as free ones at 0 K. By our own mark, a doped film keeps its phase if the bonds of the half of its cations that lie furthest from the dopants are, as vectors, within 0.16 Å of the undoped film's on average.", "known_errors": ["r²SCAN+rVV10's segregation energies, against 4 estimated from annealed surfaces (Y in ZrO2 and Al2O3, Ca in MgO and Mg in Al2O3): 143% off on average (our mark is 50%), and 3 are too large in size; 4 of 4 have the right sign. This missed our marks. Their trends across dopants, and the solution energies, are unchecked.", "The crystals' ionisation energies in HSE06, one-shot or self-consistent, against 9 from photoemission on oxides and GaN: 7% off on average (our mark is 10%), and 3 are too large in size; the changes between them are 71% off (mark 50%), and 24 of 27 go the right way. This missed our marks.", "A search with twice the effort, from another seed, found a lower form, by over 0.05 eV a cell, in 3 of 35 of the dopants' depths that keep their phase. The largest gain was 1.05 eV a cell, or 70% of their mean solution energy.", "In PBEsol, Quantum ESPRESSO's energies for each area differ from VASP's by 1.1% on average, in 82 of our bare films.", "On average over the 319 of our bare ZrO2 films that had both, one-shot HSE06 differs from self-consistent HSE06 by 0.2% in the energy for each area, +0.05 eV (+0.6%) in the ionisation energy and +0.12 eV (+2.4%) in the gap.", "A dopant's own empty level may be further off. One-shot gaps are wider than self-consistent ones by 10% in TiO2, 32% in CeO2, and within 5% of them in our other compounds that had both.", "A doped film often has several nearly tied forms, and which is lowest can change the vacuum's step by 1 eV, or as much as its whole size."], "doubts": ["Some of these results are doubtful; see the notes after them."], "thickness_at_the_crystal's_density_nm": 1.77, "segregation_energy_eV_per_La": {"about": "The film's energy with the dopants there, over that with them in its middle.", "in the top layer": {"r²SCAN+rVV10": -2.557, "r²SCAN": -2.45, "PBEsol": -2.385, "LDA": -2.647, "one-shot HSE06": -2.511, "methods_agree_on_the_sign": "yes"}, "in the second layer": {"r²SCAN+rVV10": -0.338, "r²SCAN": -0.321, "PBEsol": -0.432, "LDA": -0.545, "one-shot HSE06": -0.402, "methods_agree_on_the_sign": "yes"}}, "about_the_edges": "Against the vacuum beside each face. The film's own edges are its last filled and first empty levels, wherever in the film they lie.", "the_undoped_film's_own_edges_eV": {"r²SCAN+rVV10": {"top": {"ionisation_energy": 7.14, "electron_affinity": 2.93}, "bottom": {"ionisation_energy": 7.14, "electron_affinity": 2.93}, "gap": 4.21}, "one-shot HSE06": {"top": {"ionisation_energy": 7.88, "electron_affinity": 2.45}, "bottom": {"ionisation_energy": 7.88, "electron_affinity": 2.45}, "gap": 5.44}}, "about_the_sites": "Coordinations are Hoppe's effective ones, with their weighted bond lengths, and charges are Bader's.", "with_the_dopants": {"in the top layer": {"search": "PET-MAD relaxed 576 starts, of which 5 left the phase, and r²SCAN+rVV10 relaxed 3. Of PET-MAD's starts, 4 came from the forms that like dopants or hosts take. The others ended +0.00 and +0.05 eV from this one.", "r²SCAN+rVV10_change_in_the_bonds_far_from_them_A": 0.03, "that_change_in_each_layer_from_the_top_A": [0.35, 0.12, 0.04, 0.02, 0.02, 0.05], "solution_energy_eV_per_La": {"r²SCAN+rVV10": -2.275, "r²SCAN": -2.196, "PBEsol": -2.198, "LDA": -2.495, "one-shot HSE06": -2.236, "methods_agree_on_the_sign": "yes"}, "change_from_the_undoped_film_in_the_top's_vacuum_over_the_bottom's_eV": {"r²SCAN+rVV10": -1.17, "r²SCAN": -1.17, "PBEsol": -1.15, "LDA": -1.18}, "the_film's_own_edges_eV": {"r²SCAN+rVV10": {"top": {"ionisation_energy": 5.98, "electron_affinity": 1.74}, "bottom": {"ionisation_energy": 7.15, "electron_affinity": 2.91}, "gap": 4.24}, "one-shot HSE06": {"top": {"ionisation_energy": 6.72, "electron_affinity": 1.25}, "bottom": {"ionisation_energy": 7.89, "electron_affinity": 2.42}, "gap": 5.47}}, "r²SCAN+rVV10_sites": [{"what": "La", "depth_under_the_top_layer_A": -0.29, "coordination": 7.0, "bond_A": 2.462, "bader_charge_e": 2.19}, {"what": "H", "depth_under_the_top_layer_A": -2.1, "distances_to_those_before_A": [3.79]}]}, "in the second layer": {"search": "PET-MAD relaxed 575 starts, of which 20 left the phase, and r²SCAN+rVV10 relaxed 3. Of PET-MAD's starts, 3 came from the forms that like dopants or hosts take. The others ended +0.00 and +0.04 eV from this one.", "r²SCAN+rVV10_change_in_the_bonds_far_from_them_A": 0.04, "that_change_in_each_layer_from_the_top_A": [0.56, 0.44, 0.12, 0.03, 0.03, 0.06], "solution_energy_eV_per_La": {"r²SCAN+rVV10": -0.056, "r²SCAN": -0.068, "PBEsol": -0.245, "LDA": -0.392, "one-shot HSE06": -0.126, "methods_agree_on_the_sign": "yes"}, "change_from_the_undoped_film_in_the_top's_vacuum_over_the_bottom's_eV": {"r²SCAN+rVV10": 0.01, "r²SCAN": 0.02, "PBEsol": 0.01, "LDA": 0.01}, "the_film's_own_edges_eV": {"r²SCAN+rVV10": {"top": {"ionisation_energy": 7.02, "electron_affinity": 2.95}, "bottom": {"ionisation_energy": 7.01, "electron_affinity": 2.94}, "gap": 4.07}, "one-shot HSE06": {"top": {"ionisation_energy": 7.78, "electron_affinity": 2.47}, "bottom": {"ionisation_energy": 7.76, "electron_affinity": 2.46}, "gap": 5.3}}, "r²SCAN+rVV10_sites": [{"what": "La", "depth_under_the_top_layer_A": 3.0, "coordination": 7.8, "bond_A": 2.454, "bader_charge_e": 2.16}, {"what": "H", "depth_under_the_top_layer_A": 0.97, "distances_to_those_before_A": [3.63]}]}, "in the middle": {"search": "PET-MAD relaxed 580 starts, of which 377 left the phase, and r²SCAN+rVV10 relaxed 6. Of PET-MAD's starts, 8 came from the forms that like dopants or hosts take. The others ended +0.11 (out of the phase), +0.15, +0.23, +0.30 and +0.32 eV from this one.", "r²SCAN+rVV10_change_in_the_bonds_far_from_them_A": 0.13, "that_change_in_each_layer_from_the_top_A": [0.08, 0.06, 0.15, 0.34, 0.22, 0.26], "solution_energy_eV_per_La": {"r²SCAN+rVV10": 0.282, "r²SCAN": 0.254, "PBEsol": 0.186, "LDA": 0.152, "one-shot HSE06": 0.276, "methods_agree_on_the_sign": "yes"}, "change_from_the_undoped_film_in_the_top's_vacuum_over_the_bottom's_eV": {"r²SCAN+rVV10": 0.33, "r²SCAN": 0.33, "PBEsol": 0.31, "LDA": 0.3}, "the_film's_own_edges_eV": {"r²SCAN+rVV10": {"top": {"ionisation_energy": 7.18, "electron_affinity": 3.11}, "bottom": {"ionisation_energy": 6.85, "electron_affinity": 2.77}, "gap": 4.08}, "one-shot HSE06": {"top": {"ionisation_energy": 7.93, "electron_affinity": 2.61}, "bottom": {"ionisation_energy": 7.59, "electron_affinity": 2.27}, "gap": 5.32}}, "r²SCAN+rVV10_sites": [{"what": "La", "depth_under_the_top_layer_A": 9.0, "coordination": 7.9, "bond_A": 2.444, "bader_charge_e": 2.15}, {"what": "H", "depth_under_the_top_layer_A": 7.63, "distances_to_those_before_A": [2.99]}]}}, "r²SCAN+rVV10_structure_with_the_dopants_in_the_top_layer": {"cell_A": [[7.189, 0.0, 0.0], [3.595, 6.325, 0.0], [0.0, 0.0, 31.7]], "fractional_positions": {"H": "0.6886 0.6204 0.7795", "O": "0.6632 0.6711 0.7509; 0.5738 0.2944 0.7402; 0.1288 0.2944 0.7402; 0.1404 0.7162 0.7371; 0.3252 0.9201 0.6970; 0.7518 0.9204 0.6969; 0.7798 0.4373 0.6844; 0.2896 0.4179 0.6819; 0.9505 0.6245 0.6443; 0.4217 0.6247 0.6443; 0.9694 0.0584 0.6426; 0.4570 0.0827 0.6381; 0.6108 0.2904 0.5997; 0.0957 0.2905 0.5997; 0.6323 0.7324 0.5933; 0.1281 0.7405 0.5897; 0.2773 0.9579 0.5543; 0.7615 0.9580 0.5543; 0.3029 0.3912 0.5458; 0.7979 0.4011 0.5433; 0.9393 0.6232 0.5071; 0.4344 0.6233 0.5071; 0.9697 0.0577 0.4990; 0.4697 0.0573 0.4979; 0.6087 0.2845 0.4610; 0.1037 0.2846 0.4609; 0.6397 0.7174 0.4523; 0.1376 0.7214 0.4512; 0.7736 0.9473 0.4143; 0.2754 0.9474 0.4143; 0.3074 0.3825 0.4054; 0.8070 0.3832 0.4049; 0.4444 0.6081 0.3675; 0.9456 0.6081 0.3675; 0.9749 0.0461 0.3594; 0.4740 0.0477 0.3588; 0.6115 0.2722 0.3202; 0.1103 0.2723 0.3202; 0.6434 0.7126 0.3124; 0.1437 0.7127 0.3123; 0.7831 0.9348 0.2760; 0.2837 0.9351 0.2759; 0.3108 0.3717 0.2682; 0.8103 0.3727 0.2679; 0.9500 0.5970 0.2270; 0.4495 0.5973 0.2270; 0.9813 0.0444 0.2207; 0.4820 0.0444 0.2205", "La": "0.9513 0.0943 0.7223", "Zr": "0.4449 0.5900 0.7105; 0.9619 0.5901 0.7105; 0.4324 0.1322 0.7096; 0.7841 0.9291 0.6203; 0.2838 0.9291 0.6203; 0.7817 0.4336 0.6199; 0.2801 0.4368 0.6155; 0.6228 0.2548 0.5266; 0.1194 0.2548 0.5266; 0.6190 0.7590 0.5266; 0.1186 0.7598 0.5249; 0.4578 0.5821 0.4334; 0.9569 0.5821 0.4334; 0.4554 0.0857 0.4328; 0.9551 0.0864 0.4325; 0.7940 0.9076 0.3410; 0.2941 0.9076 0.3409; 0.2901 0.4138 0.3391; 0.7897 0.4144 0.3389; 0.1278 0.2319 0.2502; 0.6282 0.2313 0.2502; 0.1258 0.7470 0.2465; 0.6256 0.7473 0.2465"}}, "notes_on_the_results": {"doubts": ["PET-MAD hasn't shown that the film with the dopants in the middle returns to its phase with the host's own atoms put back, so its values may include a lasting rearrangement of the host."]}, "run_times": ["a crystal's r²SCAN+rVV10 relaxation in VASP, with steps from PET-MAD, 2 runs (12 atoms): 274 to 305 s each on 16 vCPUs (AMD EPYC).", "a search of the faces with the learned potential PET-MAD, 2 runs (72 atoms): 197 to 273 s each on 16 vCPUs (Intel Xeon).", "a film's r²SCAN+rVV10 relaxation in VASP, with steps from PET-MAD, 20 runs (72 to 73 atoms): 799 to 2,751 s each on 16 vCPUs (AMD EPYC, Intel Xeon).", "a search of the dopants' sites with the learned potential PET-MAD, 12 runs (73 atoms): 312 to 584 s each on 32 vCPUs (AMD EPYC, Intel Xeon).", "a search of the dopants' sites with the learned potential PET-MAD, 7 runs (73 atoms): 22 to 157 s each on 8 vCPUs (AMD EPYC, Intel Xeon).", "a film's single points in VASP, in r²SCAN+rVV10, r²SCAN, PBEsol and the LDA, with Bader's charges by critic2, 4 runs (72 to 73 atoms): 1,569 to 2,203 s each on 16 vCPUs (AMD EPYC).", "a film's one-shot HSE06 single point in VASP, after one in r²SCAN+rVV10, 4 runs (72 to 73 atoms): 1,350 to 1,749 s each on 32 vCPUs (AMD EPYC).", "a crystal's single points in VASP, in r²SCAN+rVV10, r²SCAN, PBEsol and the LDA, with Bader's charges by critic2, 2 runs (5 to 12 atoms): 186 to 263 s each on 8 vCPUs (AMD EPYC).", "a crystal's one-shot HSE06 single point in VASP, after one in r²SCAN+rVV10, 3 runs (5 to 12 atoms): 155 to 312 s each on 8 vCPUs (AMD EPYC).", "a crystal's r²SCAN+rVV10 relaxation in VASP, with steps from PET-MAD (5 atoms): 461 s on 8 vCPUs (AMD EPYC).", "a crystal's single points in VASP, in r²SCAN+rVV10, r²SCAN, PBEsol and the LDA, with Bader's charges by critic2 (12 atoms): 179 s on 16 vCPUs (AMD EPYC).", "a molecule's r²SCAN+rVV10 relaxation in VASP, and its single points in the other functionals (3 atoms): 457 s on 16 vCPUs (AMD EPYC)."]}